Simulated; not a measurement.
{"formula": "Cs2NaGaF6", "space_group": "R-3m", "property": "lattice thermal conductivity", "of": {"temperature_K": 300}, "method": {"name": "the phonons' Boltzmann equation with three-phonon, four-phonon and isotope scattering, and wave-like tunnelling between branches, on forces from r²SCAN", "program": "The DFT code, phono3py 4.13 and FourPhonon 1.3, with our own scripts for the force constants", "known_error": "In our test of r²SCAN near 300 K on 7 crystals with such strongly damped phonons, it was typically a factor of 1.4 from the measured value, and mostly too low."}, "notes": ["The crystal is taken as perfectly ordered, and any mixing of its elements on one kind of site, as in a solid solution, would usually lower the conductivity, and greatly if their masses differ widely.", "The conductivity is a mean over directions, for the perfect lattice as it is at 0 K, whether or not that survives to this temperature.", "The force constants were fitted to the forces in 70 randomly displaced supercells, with Born charges found by perturbation theory with r²SCAN.", "The strongest bonds set the cubic forces' share, which says little of a loosely held atom.", "The carriers' medians are weighted by the heat that each mode carries, and that of the free path needn't be the product of the other two. These medians follow whichever modes still carry the heat, so more scattering can raise them.", "Branches are counted from the lowest at each wavevector.", "The phonons' mesh has 441 wavevectors, and a listed mode's share of the heat is that of all its equivalent wavevectors together. The modes nearest Γ also stand for the longer waves that the mesh misses, so their shares, and those of the lowest frequencies, depend on the mesh.", "Tunnelling between branches is in the conductivity, and is left out of the shares of the heat and of the medians.", "An element's sites are numbered in the order in which the structure lists them.", "Wavevectors q are in the reciprocal axes of the conventional cell.", "The remaining notes are on the crystal's structure and ground state.", "The gap of a halide in r²SCAN is typically 25 to 35% too narrow, by our tests."], "caution": "Some of these results are doubtful; see the notes after them.", "values": {"conductivity_W_per_m_K": 1.2, "conductivity_by_axis_W_per_m_K": {"a": 1.2, "b": 1.2, "c": 1.1}, "isotopically_pure_conductivity_W_per_m_K": 1.2, "conductivity_in_100_nm_grains_W_per_m_K": 0.99, "conductivity_by_axis_within_one_100_nm_grain_W_per_m_K": {"a": 1.0, "b": 1.0, "c": 0.89}, "frequency_below_which_heat_is_carried_in_100_nm_grains_cm-1": {"50%": 38, "90%": 98}, "percent_of_heat_by_the_lowest_three_branches_in_100_nm_grains": 70, "lattice_thermal_diffusivity_mm2_per_s": 0.54, "isochoric_heat_capacity_MJ_per_m3_K": 2.18, "heat_carriers": {"median_free_path_nm": 17, "median_speed_km_per_s": 1.9, "median_lifetime_ps": 8.4, "percent_of_heat_capacity_that_carries_half_the_heat": 0.61}, "frequency_below_which_heat_is_carried_cm-1": {"50%": 35, "90%": 84}, "percent_of_heat_by_frequency_cm-1": {"0 to 50": 75, "50 to 100": 17, "100 to 150": 1, "150 to 200": 0, "200 to 250": 0, "250 to 300": 3, "over 300": 3}, "percent_of_heat_by_branch": {"1": 22, "2": 26, "3": 27, "4": 4, "5": 3, "6": 1, "7 to 60": 17}, "modes_that_carry_the_most_heat": [{"branch": 3, "at": "q = (1/7, 0, 0)", "equivalent_wavevectors": 6, "frequency_cm-1": 33, "speed_km_per_s": 3.5, "lifetime_ps": 13, "percent_of_heat": 6.0}, {"branch": 3, "at": "q = (0, 1/7, 1/3)", "equivalent_wavevectors": 6, "frequency_cm-1": 36, "speed_km_per_s": 3.5, "lifetime_ps": 11, "percent_of_heat": 4.2}, {"branch": 3, "at": "q = (1/7, 0, 1/3)", "equivalent_wavevectors": 6, "frequency_cm-1": 34, "speed_km_per_s": 3.3, "lifetime_ps": 12, "percent_of_heat": 4.2}, {"branch": 3, "at": "q = (0, 0, 1/3)", "equivalent_wavevectors": 2, "frequency_cm-1": 14, "speed_km_per_s": 3.9, "lifetime_ps": 64, "percent_of_heat": 3.9}, {"branch": 2, "at": "q = (1/7, 0, 1/3)", "equivalent_wavevectors": 6, "frequency_cm-1": 20, "speed_km_per_s": 2.1, "lifetime_ps": 18, "percent_of_heat": 2.6}, {"branch": 2, "at": "q = (0, 1/7, 1/3)", "equivalent_wavevectors": 6, "frequency_cm-1": 19, "speed_km_per_s": 2.0, "lifetime_ps": 19, "percent_of_heat": 2.4}, {"branch": 1, "at": "q = (1/7, 0, 1/3)", "equivalent_wavevectors": 6, "frequency_cm-1": 20, "speed_km_per_s": 2.1, "lifetime_ps": 15, "percent_of_heat": 2.1}, {"branch": 2, "at": "q = (0, 1/7, 2/3)", "equivalent_wavevectors": 6, "frequency_cm-1": 24, "speed_km_per_s": 2.1, "lifetime_ps": 20, "percent_of_heat": 2.0}], "heat_capacity_weighted_anharmonic_linewidth_percent_of_frequency": 5.4, "that_linewidth_without_four_phonon_scattering_percent": 3.1, "cubic_forces_at_classical_thermal_displacements_percent_of_harmonic": 25, "four_phonon_percent_of_heat_carrying_phonons_scattering": 13, "tunnelling_percent_of_conductivity": 17}, "structure": {"cell": {"a": 6.227, "c": 30.17}, "sites": [["Cs", "6c", 0, 0, 0.1278], ["Cs", "6c", 0, 0, 0.2818], ["Na", "6c", 0, 0, 0.403], ["Ga", "3a", 0, 0, 0], ["Ga", "3b", 0, 0, 0.5], ["F", "18h", 0.1411, 0.8589, 0.4621], ["F", "18h", 0.1458, 0.8542, 0.036]], "relaxed_in": "r²SCAN", "starting_structure": "a calculated one from the Materials Project"}, "ground_state": {"method": "r²SCAN", "program": "dft", "energy_above_hull_meV_per_atom": 0, "magnetic_order": "none"}, "notes_on_the_results": {"notes": ["The conductivity would be 15% higher without four-phonon scattering, and unchanged in the relaxation-time approximation.", "Our own correction for the longest sound waves, which phono3py's mesh samples poorly, gives 10% of the conductivity.", "The grains' walls are taken to scatter every phonon. The conductivity in grains includes 0.21 W/(m K) of tunnelling, which was calculated again with the walls' scattering added to the modes' widths. The values by axis within one grain include tunnelling.", "Tunnelling isn't calculated again for the mean values without four-phonon scattering and with one isotope of each element, but is held at 0.21 W/(m K).", "By the fitted force constants, the lowest optical mode at Γ is 55 cm⁻¹, moving the atoms mostly perpendicular to c, with 70% of its kinetic energy on Cs (37% on Cs1 and 33% on Cs2), 16% on F and 12% on Ga; and the lowest mode of the waves that double the cell, at q = (0, 0, 3/2), is 32 cm⁻¹, moving the atoms mostly perpendicular to c, with 66% of its kinetic energy on Cs (53% on Cs1 and 13% on Cs2), 20% on F (18% on F1) and 12% on Ga (12% on Ga2). Under 40 cm⁻¹ the fit can be off by tens of cm⁻¹, and can hide a weak instability. A mode can be low because its atoms are heavy, so these shares needn't show which atom is held most loosely.", "At 300 K its phonons are strongly damped. Heat then also shifts their frequencies, which is left out, and can change the value by a third or more.", "A separate calculation of its harmonic spectrum, by frozen waves, found no imaginary mode at its own wavevectors."]}, "run_times": {"this_property": ["Drawing of randomly displaced supercells: 3 s on 4 vCPUs (AMD EPYC).", "r²SCAN single point, 33 runs: from 8 s (60 atoms, 2 k-points) to 75 s (100 atoms, 4 k-points) on 4 vCPUs, summing to 19 min.", "r²SCAN single point, 41 runs: from 8 s (80 atoms, 4 k-points) to 24 s (100 atoms, 4 k-points) on 16 vCPUs, summing to 8.8 min.", "r²SCAN DFPT permittivity and Born charges with their ground state (20 atoms, 32 k-points, further k-points of its own for the field's response): 30 s on 4 vCPUs (Intel Xeon 6975P-C).", "phono3py and FourPhonon, phonon Boltzmann transport with three-phonon scattering and randomly sampled four-phonon processes, after a fit of force constants to given forces (20 atoms, 441 three-phonon q-points): 6.2 min on 16 vCPUs (AMD EPYC).", "Together these used 5.3 vCPU-hours."]}}